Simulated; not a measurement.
{"formula": "CoSn3(PO4)4", "space_group": "Pm", "property": "effective masses", "method": {"name": "r²SCAN+U without spin–orbit coupling or phonons, as the bare bands' conductivity masses, averaged over each edge's carriers at 300 K", "program": "The DFT code and BoltzTraP2 26.3.1", "known_error": "We have no test on magnets, whose masses depend strongly on the functional and the U."}, "notes": ["A carrier's mass is the harmonic mean over directions.", "The distance to the next band is the least at one k-point, among the states within 0.1 eV of the edge.", "The moments are held in their order, which a real crystal may have lost at 300 K. Another order, even of nearly the same energy, can halve or double a heavy mass.", "Values are capped at 50 mₑ. A heavier mass is only rough, and the interpolation's noise can make it far too light.", "These masses can depend strongly on the U, and with the same U two codes differed by a quarter in one of our tests. Real carriers in such a crystal may hop as small polarons, which are left out.", "The remaining notes are on the crystal's structure and ground state.", "In our tests on oxides, the gap in r²SCAN with a U missed measured ones by 0.5 eV on average, and was about as often too wide as too narrow.", "r²SCAN+U can choose the wrong magnetic order, or give one to a crystal that really has none."], "structure": {"cell": {"a": 4.999, "b": 6.038, "c": 10.146, "beta": 89.97}, "sites": [["Co", "1a", 0.0371, 0, -0.0019], ["Sn", "1a", 0.3701, 0, 0.4882], ["Sn", "1b", 0.5318, 0.5, 0.0586], ["Sn", "1b", 0.8734, 0.5, 0.5595], ["P", "1a", 0.5638, 0, 0.1834], ["P", "1a", 0.7811, 0, 0.6816], ["P", "1b", 0.0988, 0.5, 0.8825], ["P", "1b", 0.3521, 0.5, 0.3494], ["O", "1a", 0.0559, 0, 0.613], ["O", "1a", 0.2672, 0, 0.1623], ["O", "1a", 0.6305, 0, 0.3329], ["O", "1a", 0.8108, 0, 0.8279], ["O", "1b", 0.156, 0.5, 0.7387], ["O", "1b", 0.2609, 0.5, 0.2048], ["O", "1b", 0.6508, 0.5, 0.3572], ["O", "1b", 0.7947, 0.5, 0.9092], ["O", "2c", 0.24, 0.3016, 0.9553], ["O", "2c", 0.2209, 0.296, 0.4199], ["O", "2c", 0.6055, 0.1929, 0.6214], ["O", "2c", 0.7092, 0.2011, 0.1152]], "relaxed_in": "r²SCAN+U (U = 2.3 eV on Co)", "starting_structure": "a calculated one from the Materials Project"}, "values": {"electron_mass_mₑ": 0.95, "electron_masses_by_direction_mₑ": {"along b": 0.49, "at 2° from the normal to the bc plane": 1.6, "at 2° from c": 1.9}, "electron_density_of_states_mass_mₑ": 1.1, "effective_density_of_conduction_states_at_300_K_per_cm3": 2.8e+19, "distance_to_the_next_conduction_band_of_its_spin_eV": 0.6, "hole_mass_mₑ": 2.0, "hole_masses_by_direction_mₑ": {"along b": 0.75, "at 3° from a": 5.5, "at 3° from the normal to the ab plane": "over 50"}, "hole_density_of_states_mass_mₑ": 3.5, "effective_density_of_valence_states_at_300_K_per_cm3": 1.7e+20, "distance_to_the_next_valence_band_of_its_spin_eV": 0.39}, "ground_state": {"method": "r²SCAN+U", "program": "dft", "energy_above_hull_meV_per_atom": 108, "magnetic_order": "antiferromagnetic"}, "notes_on_the_results": {"notes": ["Holes: 0.75 mₑ along b, 5.50 at 3° from a and 83 at 3° from the normal to the ab plane, with a harmonic mean of 1.97. Their density-of-states mass, with all bands and valleys, is 3.52 mₑ. At the edge's own wavevector, the next band of its spin lies 0.58 eV lower. Among the states within 0.1 eV of the edge, that vertical distance falls to about 0.39 eV.", "The magnetic cell is twice as large as the crystal's primitive cell. That folds the bands, so the next band can be the same one, brought from another wavevector."]}, "run_times": {"this_property": ["r²SCAN+U single point with band energies, 7 runs (48 atoms, 64 k-points, spin-polarised): from 56 s (bands at 2 k-points) to 10 min (bands at 320 k-points) on 16 vCPUs (AMD EPYC), summing to 40 min.", "BoltzTraP2, band interpolation and Boltzmann transport (48 atoms, 8 bands, 602 irreducible k-points): 16 s on 4 vCPUs (AMD EPYC).", "Together these used 11 vCPU-hours."]}}